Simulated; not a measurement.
{"fragment": "BH2", "formula": "BH2", "covered_by": "N(CH3)2*, 4 in the cell, or 3.6 a nm²", "face": "Mo(321)", "about": "Part of a network of reactions for the thermal atomic layer deposition of Mo on itself. The slab was cut from the crystal at rev-vdW-DF2's lattice (a = 3.149 Å), and is 8.2 Å thick, with its lowest 45% of atoms held. It has narrow (110) terraces, between close-packed steps. In rev-vdW-DF2's tests of this slab with Cl, CO and an adatom, a finer k-mesh than the energies' moved an energy of adsorption by up to 0.02 eV (0.9%), a wider cell (where the site was the same) by 0.010 eV (0.5%), and more held layers by 0.007 eV (0.4%), where the percentages are of those energies' mean size.", "method": "Plane-wave PAW DFT in our DFT code. rev-vdW-DF2 made the structures and vibrations, from starts that learned potentials proposed, and r²SCAN+rVV10, optB88-vdW and RPBE are single points on those structures. optB88-vdW is close kin to rev-vdW-DF2, so their agreement shows little. RPBE has no dispersion, so it binds large fragments too weakly, to the slab and to each other. A star marks what is adsorbed. Energies are electronic, with no zero-point energy unless they say so. PET-MAD ran with D3 dispersion. The slab is Mo66, with its lowest 30 atoms held, in a cell of 1.11 nm² by 25 Å, with a dipole correction. Its k-mesh is 2×2 shifted for structures and 3×3 for energies, which are extrapolated from a Gaussian smearing of 0.2 eV. Each energy had a search for lower electronic states. rev-vdW-DF2's also tested for a magnet, and the other methods have spin only where it found one. In a bond or a structure the slab's atoms are marked (s) and the layer's (l), and z is from the slab's highest atom under the layer alone. Atoms count as bonded within 1.22 times the sum of their covalent radii plus 0.1 Å, and hollows of different stacking aren't told apart. Wavenumbers are with the slab held still, so by the reduced mass the stretch of a bond to one of its atoms is too low, by up to about half where that atom is much the lighter. The layer is held still too, so the stretch of a heavy atom's bond to one of its light atoms can be several times too low. The layer's copies are spectators, and whatever the equation names is added to them. Every structure has that same count, which stay whole on the slab but are arranged anew, and its energy is taken against the layer alone, as its own search arranged it, which needn't be the lowest way. What is added can squeeze the spectators into the rest of a small cell, which can cost more than on a wide face at this coverage. Only a metal atom that is added, bare or in a complex, may bond to spectators, and not if one of its ligands is their like. Any other bond to one counts as another species, and so as another step. Whether such a layer would form, or last at a process's temperature, isn't tested here.", "the_layer_alone_in_rev-vdW-DF2": {"copies_by_their_bonds": {"N to 2 Mo": 4}}, "known_errors": ["Against 9 binding energies of H, O and small molecules on Ru, Rh and Ir, derived from measurements, the mean absolute error was 0.33 eV (29% of the mean size) in rev-vdW-DF2, 0.49 (43%) in r²SCAN+rVV10, 0.33 (29%) in optB88-vdW and 0.29 (25%) in RPBE. In rev-vdW-DF2, all of them were too strong. RPBE's error is mostly that of NH₃ and two alkanes, which it binds too weakly or not at all. In rev-vdW-DF2, 7 differences between them of over 0.2 eV (0.61 on average) were 25% off, and 100% had the right sign. So rev-vdW-DF2 missed our pass mark (0.2 eV and 25%, with differences under 50% off and 85% right in sign). Trends between faces are barely tested. No measured case had a halogen, a precursor or a large ligand, or was on Mo or a compound.", "That check is of clean faces. Among spectators only two values were checked, water's binding among O on Ru and CO's barrier to burning among O on Rh (with 0.44 of a layer, against the measured 0.5), and the mean absolute error was 0.18 eV (20% of the mean size) in rev-vdW-DF2, 0.33 (37%) in r²SCAN+rVV10, 0.18 (21%) in optB88-vdW and 0.27 (30%) in RPBE. These are too few for a pass.", "A lower arrangement may exist. A fragment that is no step's reactant has seldom had such a start.", "Of 161 random states and tops on covered faces, a search twice as long from another seed found one lower by over 0.1 eV for 29 (18%), by 1.12 eV at most, and only a higher one for 25. It found one for 1 of the 2 that had none.", "In 14 random cases with no spin in the narrower cells, VASP's r²SCAN+rVV10 gave the saddles' heights over their two ends within 0.008 eV of this program's on average (1.0% of their mean size), and 0.04 eV at worst."], "search": "The learned potential PET-MAD relaxed 68 starts, and then 32 changes to the lowest. Some were set aside, as a spectator broke up (15 starts). Another learned potential relaxed the lowest again. DFT relaxed 2 of the proposed structures.", "reaction": "BH3(g) → BH2* + 0.5 H2(g)", "its_energy_eV": {"covered": {"rev-vdW-DF2": -2.39, "r²SCAN+rVV10": -2.64, "optB88-vdW": -2.17, "RPBE": -1.74, "range": "0.90 eV, 40% of their mean size (0.47 eV without RPBE)", "signs": "agree"}, "clean": {"rev-vdW-DF2": -2.75, "r²SCAN+rVV10": -2.96, "optB88-vdW": -2.54, "RPBE": -2.3}}, "rise_from_the_clean_face_eV": {"rev-vdW-DF2": 0.36, "r²SCAN+rVV10": 0.32, "optB88-vdW": 0.36, "RPBE": 0.56, "range": "0.24 eV, 60% of their mean size (0.04 eV without RPBE)", "signs": "agree"}, "in_rev-vdW-DF2": {"bonded": "B to 4 Mo; H to 1 Mo (×2)", "bonded_on_the_clean_face": "B to 4 Mo; H to 1 Mo (×2)", "bonds_to_the_slab_Å": {"B1–Mo(s)": [2.27, 2.3, 2.34, 2.41], "H2–Mo(s)": [1.93], "H3–Mo(s)": [1.98]}, "own_bonds_Å": {"B1–H2": 1.31, "B1–H3": 1.28}, "bader_charge_e": -0.82, "bader_charges_e": {"B1": 0.24, "H2": -0.52, "H3": -0.54}, "work_function_eV": {"the_layer_alone": 3.26, "with_it": 3.27}, "wavenumbers_cm-1": "268 411 455 491 554 982 1345 1782 1936", "to_the_nearest_spectators_Å": ["H3–C(l) 2.55", "H2–H(l) 2.56", "H3–H(l) 3.06"], "structure_Å": "B1 0.00 0.00 0.08; H2 0.97 0.56 0.74; H3 -0.70 -0.49 1.03; Mo(s) -1.26 0.53 -1.77; Mo(s) 0.79 -1.42 -1.70; Mo(s) 1.73 1.04 -0.96; Mo(s) -1.19 -2.00 -0.14; C(l) -0.18 -2.34 2.71; H(l) 0.60 2.75 2.01; H(l) -2.49 1.17 2.89"}, "run_times": ["a search for a fragment's layers with the learned potential PET-MAD (156 atoms): 4,475 s on 16 vCPUs (AMD EPYC).", "anneals by molecular dynamics, and relaxations with a learned potential, and not DFT (102 atoms): 119 s on one shared H100.", "relaxations with a learned potential, and not DFT, 2 runs (102 to 105 atoms): 1 to 2 s each on one shared H100.", "rev-vdW-DF2 relaxation of a slab in our DFT code, 7 runs (102 to 105 atoms): 130 to 247 s each on 16 vCPUs (AMD EPYC, Intel Xeon).", "rev-vdW-DF2 single point on a slab in our DFT code, with a search for lower electronic states, 3 runs (102 to 105 atoms): 28 to 530 s each on 16 vCPUs (AMD EPYC).", "a search for a fragment's poses with the learned potential PET-MAD (69 atoms): 102 s on 16 vCPUs (AMD EPYC).", "a search for a fragment's poses among spectators with the learned potential PET-MAD (105 atoms): 399 s on 16 vCPUs (Intel Xeon).", "r²SCAN+rVV10 single point on a slab in our DFT code, with a search for lower electronic states, 2 runs (102 to 105 atoms): 228 to 409 s each on 16 vCPUs (AMD EPYC, Intel Xeon).", "optB88-vdW single point on a slab in our DFT code, with a search for lower electronic states, 2 runs (102 to 105 atoms): 86 to 95 s each on 16 vCPUs (AMD EPYC).", "RPBE single point on a slab in our DFT code, with a search for lower electronic states, 2 runs (102 to 105 atoms): 53 to 81 s each on 16 vCPUs (AMD EPYC).", "rev-vdW-DF2 force constants of an adsorbate by finite differences in our DFT code (105 atoms): 571 s on 16 vCPUs (Intel Xeon)."]}